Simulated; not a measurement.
{"formula": "KF", "space_group": "Fm-3m", "property": "sound speeds, the Debye temperature, and rough estimates of the thermal conductivity", "method": {"name": "Christoffel's equation for sound, starting from the crystal as relaxed in PBEsol", "program": "dft", "run_in": "PBEsol", "by_quantity": ["Debye temperature, longitudinal speed of sound, transverse speed of sound: PBEsol, from the elastic constants"], "in_general": "The elastic constants, from strained cells in the ground state's own method, give the speeds and the Debye temperature. Cahill's model gives the conductivity of a glass, and Slack's formula a rough one for the crystal, with no scattering calculated and the anharmonicity guessed from Poisson's ratio. In our test on 51 measured crystals, with r²SCAN's elastic constants, Slack's was typically off by a factor of 2.6, either way. The ground state's own program gives the stresses. Our own scripts fit the elastic constants to them, and apply the published formulas."}, "values": {"longitudinal_sound_speed_of_a_polycrystal_in_km/s": 4.71, "shear_sound_speed_of_a_polycrystal_in_km/s": 2.65, "Debye_mean_of_the_sound_speeds_in_km/s": 2.91, "highest_sound_speed_in_any_direction_in_km/s": 5.2, "lowest_sound_speed_in_any_direction_in_km/s": 2.3, "acoustic_impedance_of_a_polycrystal_in_MRayl": 12.2, "Debye_temperature_from_the_elastic_constants_in_K": 327, "least_lattice_thermal_conductivity_at_300_K_by_Cahill's_model_in_W/(m_K)": 0.73, "lattice_thermal_conductivity_at_300_K_by_Slack's_formula_in_W/(m_K)": 7.0}, "structure": {"cell": {"a": 5.307}, "sites": [["K", "4a", 0, 0, 0], ["F", "4b", 0.5, 0.5, 0.5]], "relaxed_in": "PBEsol", "starting_structure": "a measured one from the Crystallography Open Database"}, "notes_on_the_results": {"notes": ["Sound, from the elastic constants by the DFT code's PBEsol: in a polycrystal 4.71 km/s lengthwise and 2.65 in shear, from a bulk modulus of 33.1 GPa, a shear modulus of 18.1 GPa and a density of 2.58 g/cm³. Its acoustic impedance is 12.2 MRayl.", "The three waves' speeds in km/s are 5.20, 2.30 and 2.30 along a. Over all directions they range from 2.30 to 5.20.", "Debye temperature: 327 K, from a mean speed of 2.91 km/s, which is over the single crystal's directions and weights the slowest waves most.", "Cahill's model gives 0.73 W/(m K) at 300 K for the conductivity that its lattice would have as a glass, which is roughly the least that it could have.", "Slack's formula gives 7 W/(m K) at 300 K, for 2 atoms in the primitive cell and a Grüneisen parameter of 1.60, which is only guessed from Poisson's ratio, 0.27. No scattering of phonons was calculated."]}, "run_times": {"this_calculation": ["PBEsol relaxation in a fixed cell for the elastic constants, 2 runs (2 atoms, 8×8×8 k-mesh, 1 step): 1 s each on 4 vCPUs (Intel Xeon)."]}}